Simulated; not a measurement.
{"formula": "HfCuAl5", "space_group": "P4/mmm", "property": "optical response and colour of a metal", "method": {"name": "r²SCAN", "program": "dft", "known_error": "In our tests on 21 metals, its reflectance near 633 nm missed the measured one by 4 percentage points in the median, but by 19 to 28 in copper, TiN and AuAl₂, and in an earlier test by 38 in VN."}, "notes": ["The spectrum is that of independent particles, without local fields or spin–orbit coupling. The free electrons' damping isn't calculated, but taken as 0.1 eV. The transitions between bands are smeared by 0.1 eV, and their lifetimes, which would smooth peaks and dips, are left out.", "A reflectance is a flat surface's at normal incidence, and the colour is that of its mirror reflection in daylight. They and ε are means over polarisations. The film is free-standing and has that mean ε, and the sunlight is AM1.5G. The sphere is far smaller than the wavelength, and a value for a range is a mean over photon energy. The dip is the lowest clear local minimum from 390 to 750 nm, and its place is only rough.", "The lowest plasmon is taken as the first energy at which ε₁ rises through zero with an ε₂ under 2, or under 5 if that zero is sharp. The strongest peak of energy loss can lie far higher. Over 8 eV ε₁ often grazes zero, so the plasmon can be many eV wide, and another zero could have counted. Its energy hasn't been tested against measurement."], "structure": {"cell": {"a": 4.135, "c": 6.717}, "sites": [["Hf", "1a", 0, 0, 0], ["Cu", "1b", 0, 0, 0.5], ["Al", "1c", 0.5, 0.5, 0], ["Al", "4i", 0, 0.5, 0.2957]], "relaxed_in": "r²SCAN", "starting_structure": "a calculated one from the Alexandria database"}, "values": {"unscreened_plasma_energy_of_free_electrons_eV": 6.2, "least_unscreened_plasma_energy_over_polarisations_eV": 5.53, "polarisation_of_plasmon_and_onset": "across c", "lowest_plasmon_eV": 16.28, "interband_onset_eV": null, "reflectance_percent": {"450 nm": 54, "550 nm": 54, "633 nm": 58, "650 nm": 59}, "permittivity_at_633_nm": {"ε1": -3.1, "ε2": 22}, "dip_in_reflectance": {"wavelength_nm": 560, "reflectance_percent": 54}, "interband_ε2": {"0.5 eV": 38, "0.75 eV": 35, "1 eV": 37, "1.25 eV": 26, "1.5 eV": 22, "2 eV": 21, "3 eV": 21, "5 eV": 8.4}, "plasmonic_quality_−ε1/ε2_at_633_nm": 0.14, "colour_CIELAB": {"L*": 79, "a*": 2, "b*": 0, "C*": 2}, "sunlight_absorbed_by_an_opaque_piece_percent": 36, "daylight_through_a_10_nm_film_percent": 21, "width_of_hyperbolic_range_eV": 0.0, "absorption_of_a_small_sphere_in_water_um2_per_um3": {"400 to 700 nm": 13, "700 to 1350 nm": 4.8}, "mean_interband_ε2_from_800_to_2500_nm": 31}, "ground_state": {"method": "r²SCAN", "program": "dft", "energy_above_hull_meV_per_atom": 90, "magnetic_order": "none"}, "notes_on_the_results": {"notes": ["The free electrons' plasma energy is 6.20 eV (6.5 across c and 5.5 along c). The plasmon is given for light polarised across c, where the crystal conducts best. That polarisation's ε₁ first rises through zero at 2.20 eV, but with an ε₂ of 17 that is too damped to count as a plasmon. The lowest zero that is sharp, or has little loss, is the plasmon at 16.28 eV.", "For light polarised across c, the ε₂ of the transitions between bands is already over 1 at 0.3 eV, the lowest energy that is looked at, so no onset is given. A clear window, in which it stays under 1 just above the plasmon, is looked for only where the plasmon lies under 5 eV.", "At 633 nm, depending on the polarisation, it reflects 56% across c and 62% along c, a contrast of 6 points.", "The absorption of a small sphere of it in water has no strong, clear peak between 0.5 and 5 eV, but rises to 50 μm² per μm³ by 5 eV. The sphere's plasmon needs ε₁ near −3.5 and a small ε₂.", "From 1.42 eV to 1.91 eV, ε₁ is negative for one polarisation and positive for another, and that is the widest of several such stretches. But to count as hyperbolic it has to be larger in size than ε₂ in both, and no such range is 0.05 eV wide. Within that stretch it comes nearest at 1.62 eV, where ε is −8.8 + 20i across c and 6.9 + 29i along c."]}, "run_times": {"this_property": ["r²SCAN single point with independent-particle optics (7 atoms, 512 k-points, 72 bands, k·p interpolation between the k-points): 60 s on 4 vCPUs (AMD EPYC)."]}}